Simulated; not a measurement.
{"material": "amorphous Ga₆₃Zn₃₇ oxide", "family": "amorphous oxide semiconductors", "design": {"base": "Zn", "second": "Ga", "second_percent": 63, "third": null, "third_percent": 0, "fourth": null, "fourth_percent": 0}, "nominal_atomic_percent": {"Ga": 27.21, "O": 56.8, "Zn": 15.98}, "method": "One cell of this glass, which learned potentials quenched from the melt and DFT then relaxed. One cell's values scatter about the glass's. Springs kept the hot anions from pairing. So fast a quench leaves more disorder than a real glass has, and the composition may really crystallise or unmix. VASP then calculated the cells in r²SCAN+rVV10 at one k-point, without spin. A cell counts as relaxed if no force is over 0.15 eV/Å. A learned potential proposes how the ions follow a strain or a field, and directions in which it slides are pinned. That can leave one cell's modulus a fifth too high. The moduli are Voigt's averages, an upper bound. Neighbours are counted within 1.32 times the cation's usual distance to its three nearest anions, and their means are over the cations. The mean bond length averages each kind of bond's median. The formation energy is from the elements' crystals and molecules, whose runs had their own cutoff and k-meshes, with no correction. The electrons' responses are plain r²SCAN's. ε∞ is from our DFT code, by perturbation theory on a 3×3×3 mesh, with the cells as VASP had relaxed them. The ions' part of κ is VASP's, with Born charges from a finite field at one k-point. The spectrum is VASP's, of independent electrons on a 3×3×3 mesh, with the empty bands raised by HSE06's shift. Tauc's line is fitted where α is 30,000 to 200,000 per cm, and no gap is given where it ends well below the cells' lowest transitions. The index is at 633 nm, from our DFT code's ε∞, with that spectrum's dispersion.", "check_against_measurements": {"summary": "Against measurements on dense films and bulk glasses of oxides and oxynitrides, this method's mean error, and its root-mean-square error in a change, were: density 1% low and 5% (45 cases); Young's modulus 18% low and 21% (29 cases); index 1% high and 3% (34 cases); dielectric constant κ 3% low and 37% (76 cases); Tauc gap 13% low and 23% (31 cases, and 1 with no value). Over amorphous materials of all sorts, they were 1% high and 2% for 50 bond lengths, and 1% high and 13% for 53 coordination numbers. No formation energy or thermal conductivity was compared. Those cases had ε∞ from VASP's finite field at one k-point, so the index and κ with our DFT code's ε∞ haven't been compared with measurements.", "properties": {"density": {"bar": "met", "least_change_taken_as_resolved": "12%"}, "Young's modulus": {"bar": "missed, with an error in a change of 21% (23% among films), against a bar of 11% and 64% for predicting no change", "least_change_taken_as_resolved": "26%"}, "refractive index": {"bar": "missed, with an error in a change of 4.1% among films, against a bar of 3.5% and 19% for predicting no change", "least_change_taken_as_resolved": "7%"}, "dielectric constant κ": {"bar": "missed, with an error in a change of 37% (45% among films), against a bar of 15% and 90% for predicting no change", "least_change_taken_as_resolved": "57%"}, "mean bond length": {"bar": "missed, with an error in a change of 2.7% among films, against a bar of 2% and 22% for predicting no change", "least_change_taken_as_resolved": "4%"}, "mean coordination number": {"bar": "missed, with an error in a change of 13% (15% among films), against a bar of 10% and 69% for predicting no change", "least_change_taken_as_resolved": "17%"}}}, "atoms_in_the_cell": {"Ga": 26, "O": 55, "Zn": 16}, "density_g_per_cm3": 5.225, "youngs_modulus_gpa": 92.854, "mean_coordination": 4.381, "mean_bond_length_angstrom": 1.924, "formation_energy_ev_per_atom": -1.847, "static_dielectric_constant": 12.085, "refractive_index": 1.949, "bulk_modulus_gpa": 79.734, "shear_modulus_gpa": 35.551, "electronic_dielectric_constant": 3.67, "hse06_gap_between_levels_at_gamma_ev": 3.318, "failures": [], "structure_from_the_learned_potential": {"cubic_cell_side_angstrom": 10.729, "positions_angstrom": {"Ga": [[8.722, 6.041, 7.113], [5.898, 0.276, 3.893], [7.88, 5.872, 1.414], [9.888, 8.351, 2.244], [2.129, 1.328, 0.632], [3.216, 0.549, 8.842], [7.964, 9.009, 7.33], [2.456, 10.273, 5.698], [6.065, 8.312, 2.218], [10.201, 0.328, 5.889], [8.961, 0.704, 2.712], [4.738, 4.407, 4.772], [6.679, 3.157, 2.487], [0.28, 7.994, 8.399], [10.436, 3.383, 6.015], [10.342, 5.002, 10.328], [7.784, 7.878, 4.451], [8.475, 2.677, 0.115], [1.035, 5.352, 7.756], [3.983, 3.987, 8.02], [3.087, 6.905, 9.529], [0.061, 3.253, 2.38], [6.066, 6.001, 9.424], [4.127, 1.628, 6.375], [1.157, 9.283, 0.034], [1.724, 4.782, 4.557]], "O": [[0.521, 4.756, 1.287], [6.678, 9.385, 3.622], [6.856, 8.449, 6.029], [6.304, 3.652, 4.277], [5.283, 4.341, 9.28], [3.318, 2.625, 0.145], [0.786, 3.816, 9.427], [1.501, 4.239, 6.288], [9.521, 2.154, 1.606], [2.868, 1.264, 5.06], [7.457, 9.375, 9.074], [10.334, 9.307, 9.654], [9.339, 7.766, 7.447], [4.651, 6.174, 5.251], [9.046, 7.244, 0.956], [4.308, 7.722, 2.366], [3.473, 2.221, 8.071], [6.362, 6.363, 0.45], [2.84, 5.379, 8.445], [0.169, 1.786, 6.821], [7.054, 6.116, 7.915], [3.115, 9.176, 4.398], [3.222, 3.999, 3.811], [1.519, 2.115, 2.169], [6.737, 2.196, 0.67], [7.26, 1.412, 3.197], [8.173, 4.362, 2.447], [1.11, 7.101, 6.934], [8.659, 3.213, 5.567], [0.749, 9.707, 6.013], [9.965, 4.767, 7.327], [9.99, 0.739, 4.161], [1.714, 6.517, 3.902], [0.319, 6.36, 9.359], [4.825, 7.399, 9.121], [5.745, 0.98, 5.601], [7.137, 6.969, 2.912], [9.15, 9.944, 1.633], [8.003, 6.184, 5.399], [2.309, 10.291, 1.091], [1.528, 0.742, 9.662], [4.549, 0.602, 2.616], [2.054, 8.412, 9.366], [9.212, 1.797, 9.46], [4.598, 0.062, 9.922], [5.244, 4.137, 1.822], [8.801, 10.61, 7.009], [0.127, 3.918, 4.094], [4.699, 3.519, 6.389], [0.854, 8.173, 1.551], [9.629, 8.114, 4.054], [6.347, 9.378, 0.766], [2.954, 5.98, 0.467], [3.539, 10.549, 7.174], [8.598, 4.542, 10.579]], "Zn": [[5.56, 0.498, 0.838], [0.463, 7.845, 5.27], [6.031, 6.725, 6.383], [8.252, 8.883, 0.103], [5.124, 3.247, 0.106], [3.066, 2.07, 3.339], [7.164, 2.201, 5.538], [2.248, 4.195, 10.69], [9.105, 0.012, 8.979], [3.542, 7.337, 4.248], [3.274, 9.639, 2.567], [5.529, 9.144, 9.614], [0.316, 2.077, 8.733], [8.172, 4.627, 4.348], [4.661, 5.921, 1.519], [1.536, 6.408, 1.886]]}}, "structure_relaxed_by_dft": {"cubic_cell_side_angstrom": 10.591, "positions_angstrom": {"Ga": [[8.68, 6.08, 7.007], [5.917, 0.216, 3.878], [7.584, 5.581, 1.423], [9.767, 8.055, 2.143], [2.008, 1.439, 0.72], [3.072, 0.511, 8.806], [7.764, 8.974, 7.105], [2.345, 10.089, 5.783], [6.049, 8.166, 2.082], [10.088, 0.336, 5.806], [8.991, 0.549, 2.59], [4.769, 4.28, 4.725], [6.804, 2.975, 2.488], [0.354, 8.146, 8.002], [10.397, 3.312, 5.926], [10.02, 5.356, 10.316], [7.685, 7.681, 4.374], [8.331, 2.639, 0.011], [0.985, 5.321, 7.682], [3.871, 3.946, 7.922], [3.026, 6.945, 9.358], [10.383, 3.382, 2.344], [5.97, 5.993, 9.32], [4.114, 1.552, 6.367], [1.045, 9.275, 0.008], [1.805, 4.661, 4.52]], "O": [[0.444, 4.829, 1.275], [6.717, 9.204, 3.504], [6.636, 8.324, 5.875], [6.26, 3.446, 4.19], [5.22, 4.325, 9.156], [3.258, 2.746, 0.314], [0.593, 3.961, 9.327], [1.632, 4.138, 6.272], [9.437, 2.006, 1.417], [2.813, 1.171, 5.076], [7.344, 9.315, 8.864], [10.12, 9.263, 9.43], [9.239, 7.846, 7.093], [4.585, 6.034, 5.259], [8.965, 6.892, 0.838], [4.252, 7.712, 2.421], [3.369, 2.179, 8.032], [6.254, 6.584, 0.422], [2.765, 5.342, 8.418], [0.279, 1.724, 6.757], [7.08, 6.176, 7.917], [2.573, 8.911, 4.39], [3.29, 3.903, 3.684], [1.355, 2.239, 2.221], [6.622, 2.114, 0.675], [7.318, 1.242, 3.134], [8.374, 4.161, 2.534], [1.204, 6.995, 6.731], [8.645, 2.866, 5.49], [0.657, 9.552, 6.368], [9.848, 4.731, 7.085], [10.092, 0.401, 4.012], [1.775, 6.368, 3.827], [0.153, 6.485, 9.071], [4.75, 7.377, 8.837], [5.709, 0.821, 5.623], [7.039, 6.767, 2.847], [9.103, 9.661, 1.487], [7.813, 6.021, 5.355], [2.174, 10.249, 1.157], [1.393, 0.834, 9.617], [4.476, 0.529, 2.693], [2.033, 8.488, 9.182], [8.92, 1.89, 9.084], [4.475, 0.095, 9.873], [5.758, 4.385, 1.664], [8.465, 0.081, 6.722], [0.153, 3.886, 4.104], [4.692, 3.417, 6.352], [0.864, 8.029, 1.429], [9.55, 7.859, 3.958], [6.332, 9.301, 0.688], [2.96, 5.995, 0.443], [3.524, 10.33, 7.177], [8.333, 4.506, 10.462]], "Zn": [[5.454, 0.467, 0.905], [0.633, 7.724, 5.026], [5.92, 6.606, 6.425], [8.198, 8.636, 10.549], [5.078, 3.262, 0.156], [2.891, 1.977, 3.362], [7.36, 1.666, 5.91], [2.092, 4.233, 10.529], [8.902, 0.071, 8.819], [3.545, 7.25, 4.281], [3.12, 9.488, 2.601], [5.44, 9.092, 9.442], [0.258, 2.199, 8.643], [8.036, 4.372, 4.482], [4.596, 5.911, 1.503], [1.62, 6.338, 1.888]]}}, "run_times": ["r²SCAN response to a field in our DFT code, 4 runs (97 to 102 atoms): 25 to 30 s each on one H100."]}